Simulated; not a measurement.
{"formula": "Mg5Pd3", "space_group": "I4/mcm", "property": "electric field gradients and quadrupole couplings", "method": {"name": "r²SCAN", "program": "our DFT code", "known_error": "In our tests on 74 crystals, 83 quadrupole couplings of various elements lay typically 10% from the measured ones, and within 25% four times in five, though small ones can be far off."}, "notes": ["The gradients are for atoms at rest. Vzz is the tensor's principal value of largest size. A coupling is the size of eQVzz/h, for the isotope's tabulated quadrupole moment Q (Stone, IAEA, INDC(NDS)-0833, 2021). A site's number counts its element's sites in the structure's order."], "caution": "Some of these results are doubtful; see the notes after them.", "values": {"sites": {"Mg1": {"Vzz_1e21_V_per_m2": 0.75, "asymmetry": 0.0, "Vzz_axis": "along c (towards a neighbouring Mg)", "isotope": "25Mg", "quadrupole_coupling_size_MHz": 3.6, "highest_NQR_line_MHz": 1.08}, "Mg2": {"Vzz_1e21_V_per_m2": 0.52, "asymmetry": 0.37, "Vzz_axis": "along c", "isotope": "25Mg", "quadrupole_coupling_size_MHz": 2.52, "highest_NQR_line_MHz": 0.738}, "Pd1": {"Vzz_1e21_V_per_m2": -19.3, "asymmetry": 0.0, "isotope": "105Pd", "quadrupole_coupling_size_MHz": 307, "highest_NQR_line_MHz": 92.2}, "Pd2": {"Vzz_1e21_V_per_m2": 2.33, "asymmetry": 0.87, "isotope": "105Pd", "quadrupole_coupling_size_MHz": 37.1, "highest_NQR_line_MHz": 10.0}}}, "structure": {"cell": {"a": 10.264, "c": 5.349}, "sites": [["Mg", "4b", 0, 0.5, 0.25], ["Mg", "16k", 0.0771, 0.2172, 0], ["Pd", "4a", 0, 0, 0.25], ["Pd", "8h", 0.1647, 0.6647, 0]], "relaxed_in": "r²SCAN", "starting_structure": "a calculated one from the Alexandria database"}, "ground_state": {"method": "r²SCAN", "program": "our DFT code", "energy_above_hull_meV_per_atom": 43, "magnetic_order": "none"}, "notes_on_the_results": {"notes": ["At Mg1, a coarser mesh of k-points changes the gradient by 7%.", "The gradient at Pd1 and Pd2 is what is left of large parts that cancel. In our repeats of gradients over 0.3 × 10²¹ V/m² that passed our other checks, our DFT code's and VASP's sizes differed by over a quarter at 3 of 36 sites of Pd and 12 of 55 of Pt.", "At Pd1 and Pd2, a coarser mesh of k-points may change the gradient by up to a quarter, or by 0.04 × 10²¹ V/m² where it is small.", "Where the asymmetry is near 1, Vzz's sign and axis say little."]}, "run_times": {"this_property": ["Our DFT code, r²SCAN single point with electric field gradients (16 atoms, 768 k-points): 14 s on 16 vCPUs (Intel Xeon).", "Our DFT code, r²SCAN single point with electric field gradients (16 atoms, 320 k-points): 34 s on 4 vCPUs (Intel Xeon).", "Together these used 6.0 vCPU-minutes."]}}